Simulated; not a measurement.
{"formula": "Mg(H2SO4)2(HSO4)2", "space_group": "P2_1/c", "property": "relaxed structure and formation energy", "method": {"name": "r²SCAN+rVV10", "program": "dft", "known_error": "On molecular and organic crystals with hydrogen in our tests, none with a Hubbard U, it put 14 formation energies 0.1 eV per atom below their measured enthalpies, and made volumes 5% too small, on average. Its competing phases and elements may have used any of our builds. Put on one zero, their energies agreed within 0.13 meV per atom in nine of ten, but about one magnetic run in fifty ended in another state."}, "notes": ["The hull is built from a list of measured and predicted phases of these elements, in the same method. Most of those were relaxed by a learned potential and then loosely by DFT, which in a few left the potential's cell as it was.", "The formation energy leaves out zero-point energy, which matters with so much hydrogen.", "A label such as H1 counts that element's sites, in the structure's order.", "The formation energy is relative to hcp Mg, H₂ molecules, orthorhombic S₈ and O₂ molecules.", "Our list of phases has no other structure of this formula, so none was compared.", "The gap in r²SCAN+rVV10 is typically 20 to 30% too narrow, by our tests."], "values": {"formation_energy_eV_per_atom": -1.457, "energy_above_hull_meV_per_atom": 0, "cohesive_energy_eV_per_atom": 4.19, "band_gap_eV": 6.96, "gap_is_direct": true, "least_direct_gap_eV": 6.96, "density_g_per_cm3": 2.41, "volume_Å3_per_atom": 10.59, "magnetic_order": "none", "dimensions_of_bonding": 1, "is_polar": false, "nearest_neighbours_Å": {"H–O": 1.0, "S–O": 1.44, "Mg–O": 2.02}, "neighbours": {"Mg": "6 O (2 at 2.02, 2 at 2.07 and 2 at 2.08 Å) [MgO₆ octahedron]", "H1, H2 and H3": "1 O at 1.00 to 1.02 Å, facing 1 O at 1.53 to 1.62 Å (O–H···O 173 to 174°)", "S1 and S2": "4 O at 1.44 to 1.55 Å", "O1, O4 and O6": "1 S at 1.44 to 1.45 Å and 1 Mg at 2.02 to 2.08 Å", "O2, O5 and O7": "1 H at 1.00 to 1.02 Å and 1 S at 1.53 to 1.55 Å", "O3 and O8": "1 S at 1.44 to 1.47 Å"}, "lowest_mixture_of_other_formulas": [{"formula": "H2SO4", "space_group": "P2_1/c", "share_of_atoms": 0.518, "formation_energy_eV_per_atom": -1.233, "structure_is_from": "the Materials Project"}, {"formula": "Mg(HSO4)2·H2O", "space_group": "P2_1/c", "share_of_atoms": 0.296, "formation_energy_eV_per_atom": -1.588, "structure_is_from": "the Materials Project"}, {"formula": "MgS2O7", "space_group": "P-1", "share_of_atoms": 0.185, "formation_energy_eV_per_atom": -1.832, "structure_is_from": "the Materials Project"}], "energy_above_that_mixture_meV_per_atom": -8}, "measured": ["Measured at an unlisted temperature: a = 5.091 Å, b = 15.329 Å, c = 7.882 Å and β = 104.19° (Kristallografiya 35, 852, 1990; COD 1100085). The relaxed volume is 4.1% smaller. In the measured cell, the relaxed fractional coordinates put every atom but H within 0.12 Å of its measured place, and every H within 0.34 Å. A measured place of H is often rough, above all where it was found with X-rays, which hardly see H and put it too near the atom that it is bonded to.", "Measured: volume 11.04 Å³/atom (diffraction)."], "structure": {"cell": {"a": 5.054, "b": 15.199, "c": 7.693, "beta": 104.6}, "sites": [["Mg", "2a", 0, 0, 0], ["H", "4e", 0.1727, 0.2316, 0.7982], ["H", "4e", 0.2797, 0.5246, 0.09], ["H", "4e", 0.4403, 0.7385, 0.8597], ["S", "4e", 0.1344, 0.6664, 0.2485], ["S", "4e", 0.4195, 0.085, 0.7593], ["O", "4e", 0.0219, 0.1075, 0.1697], ["O", "4e", 0.0531, 0.2354, 0.3649], ["O", "4e", 0.2891, 0.6286, 0.1337], ["O", "4e", 0.2881, 0.0578, 0.8976], ["O", "4e", 0.2742, 0.0412, 0.5786], ["O", "4e", 0.2922, 0.5623, 0.6989], ["O", "4e", 0.3228, 0.7167, 0.4044], ["O", "4e", 0.3745, 0.1794, 0.7185]], "relaxed_in": "r²SCAN+rVV10", "before_relaxation": {"source": "a measured one from the Crystallography Open Database", "space_group": "P2_1/c", "cell": {"a": 5.091, "b": 15.329, "c": 7.882, "beta": 104.19}, "sites": [["Mg", "2a", 0, 0, 0], ["H", "4e", 0.154, 0.24, 0.823], ["H", "4e", 0.286, 0.506, 0.068], ["H", "4e", 0.402, 0.736, 0.88], ["S", "4e", 0.1242, 0.666, 0.2496], ["S", "4e", 0.4219, 0.0845, 0.7652], ["O", "4e", 0.0224, 0.1082, 0.1641], ["O", "4e", 0.0684, 0.2304, 0.3662], ["O", "4e", 0.278, 0.6277, 0.1397], ["O", "4e", 0.2824, 0.0578, 0.8952], ["O", "4e", 0.294, 0.0426, 0.5877], ["O", "4e", 0.2961, 0.5604, 0.69], ["O", "4e", 0.3031, 0.7196, 0.3951], ["O", "4e", 0.3841, 0.178, 0.7244]]}}, "notes_on_the_results": {"notes": ["DFT reaches this structure both by itself and after a learned potential has taken the relaxation's first steps. No distortion of lower symmetry was looked for, except any that an order of spins or orbitals brings, so the crystal may be unstable against one.", "Through its 6 O, Mg shares corners with 6 S. Through its 4 O, S1 shares a corner with 1 Mg. Through its 4 O, S2 shares corners with 2 Mg.", "The strongest bonds, judged by their lengths, form chains, and the shortest contact between those is H–O at 1.53 Å. Between atoms other than H it is O–O at 2.54 Å.", "The relaxed crystal is itself among the listed phases, one from the Materials Project, and the Materials Project or the COD lists a sample in its space group.", "No moments survive from a start with parallel spins.", "The band gap is direct, at Γ."]}, "run_times": {"relaxation_and_ground_state": ["The learned potential PET-MAD, first guess at the structure, which DFT may not use (54 atoms): 25 s on 4 vCPUs (Intel Xeon).", "r²SCAN+rVV10 single point, 2 runs (54 atoms, spin-polarised): 16 s (20 k-points) and 17 s (16 k-points) on 16 vCPUs (AMD EPYC).", "r²SCAN+rVV10 relaxation, 3 runs (54 atoms): from 19 s (16 k-points, 11 steps) to 23 s (12 k-points, 11 steps) on 16 vCPUs (AMD EPYC), summing to 64 s.", "r²SCAN+rVV10 single point with band energies, 2 runs (54 atoms, 20 k-points): 14 s (bands at 15 k-points) and 27 s (bands at 55 k-points) on 16 vCPUs (AMD EPYC).", "Together these used 38 vCPU-minutes."]}}